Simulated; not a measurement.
{"formula": "Ba5Rh2Au2", "space_group": "Cmce", "property": "electric field gradients and quadrupole couplings", "method": {"name": "r²SCAN", "program": "dft", "known_error": "These runs use's own PAW data, which differ from the ground state's."}, "notes": ["The gradients are for atoms at rest. Vzz is the tensor's principal value of largest size. A coupling is the size of eQVzz/h, for the isotope's tabulated quadrupole moment Q (Stone, IAEA, INDC(NDS)-0833, 2021). A site's number counts its element's sites in the structure's order.", "Spin–orbit coupling is left out, which can move the gradients at and beside Au. In our tests it moved some heavy elements' by next to nothing, and Bi's in Bi₂Se₃ by over half."], "caution": "Some of these results are doubtful; see the notes after them.", "values": {"sites": {"Ba1": {"Vzz_1e21_V_per_m2": 3.51, "asymmetry": 0.55, "isotope": "137Ba", "quadrupole_coupling_size_MHz": 20.1, "highest_NQR_line_MHz": 10.5}, "Ba2": {"Vzz_1e21_V_per_m2": -2.54, "asymmetry": 0.68, "isotope": "137Ba", "quadrupole_coupling_size_MHz": 14.5, "highest_NQR_line_MHz": 7.78}, "Rh": {"Vzz_1e21_V_per_m2": -3.36, "asymmetry": 0.47}, "Au": {"Vzz_1e21_V_per_m2": -7.9, "asymmetry": 0.15, "Vzz_axis": "at 29° to its shortest bond (to Ba)", "isotope": "197Au", "quadrupole_coupling_size_MHz": 105, "highest_NQR_line_MHz": 52.5}}}, "structure": {"cell": {"a": 16.589, "b": 8.503, "c": 8.378}, "sites": [["Ba", "4a", 0, 0, 0], ["Ba", "16g", 0.1294, 0.1715, 0.3323], ["Rh", "8f", 0, 0.1191, 0.608], ["Au", "8d", 0.2065, 0, 0]], "relaxed_in": "r²SCAN", "starting_structure": "a calculated one from the Alexandria database"}, "ground_state": {"method": "r²SCAN", "program": "dft", "energy_above_hull_meV_per_atom": 36, "magnetic_order": "none"}, "notes_on_the_results": {"notes": ["By Löwdin's projections in the DFT code, Au's d orbitals hold 9.73 electrons, and dxy + dx²−y² − (dxz + dyz)/2 − dz² is −0.02, with z along the axis of Vzz. These counts move charge from anions to cations, so they compare only between sites with like neighbours, and to about 0.03 electron. A positive imbalance makes Vzz more positive, but uneven p orbitals, which aren't counted, often outweigh it.", "The gradient at Au is less sure than the known error says. Those of linear gold(I) were 11 to 38% too small, and those of square-planar gold(III) up to 1.9 mm/s off, most of all where the measured one is near zero.", "At Ba1, Ba2 and Rh, a coarser mesh of k-points may change the gradient by up to a quarter, or by 0.04 × 10²¹ V/m² where it is small."]}, "run_times": {"this_property": ["r²SCAN single point with electric field gradients (18 atoms, 320 k-points): 2.3 min on 4 vCPUs (Intel Xeon).", "r²SCAN single point with electric field gradients on a coarser k-mesh as a check (18 atoms, 144 k-points): 2.1 min on 4 vCPUs (Intel Xeon).", "r²SCAN single point (18 atoms, 144 k-points): 38 s on 16 vCPUs (Intel Xeon).", "Together these used 28 vCPU-minutes."]}}